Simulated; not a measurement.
{"formula": "C14H14N2S3", "space_group": "P-1", "property": "refractive index and optical absorption", "method": {"name": "r²SCAN+rVV10 by independent particles, moved to HSE06's gap, without excitons, local fields, phonons or spin–orbit coupling", "program": "dft", "known_error": "In our tests on three crystals of molecules or rare-gas atoms the refractive index was 6 to 9% too high, partly because their relaxed cells are denser than the measured ones."}, "notes": ["Local fields, which are strong in a molecule or a molecular ion, would lower the index most along its bonds, and can halve the birefringence.", "The onsets rest on HSE06's gap, which is too narrow in such crystals, and leave out excitons, which lower a real edge and so take back much of that error, or reverse it. In our two tests, that gap lay 0.3 and 0.4 eV above the measured edge of absorption.", "Coordinates of k are in the reciprocal axes of the conventional cell.", "The remaining notes are on the crystal's structure and ground state.", "In a crystal of molecules, the gap in r²SCAN+rVV10 was typically 35 to 45% narrower than by G₀W₀ in our tests."], "values": {"refractive_index_at_long_wavelengths": 1.95, "electronic_permittivity": 3.84, "refractive_index_at_589_nm": 2.07, "refractive_index_at_589_nm_by_polarisation": {"at 25° from a": 1.76, "at 45° from c": 1.92, "at 38° from b": 2.54}, "birefringence_at_long_wavelengths": 0.541, "birefringence_at_589_nm": 0.786, "abbe_number": 7.0, "onset_of_direct_absorption_at_1_per_μm_eV": 2.92, "onset_above_band_gap_eV": 0.06, "onset_of_direct_absorption_at_10_per_μm_eV": 2.97, "direct_absorption_at_589_nm_per_μm": 0, "efficiency_of_an_ideal_solar_cell_0.5_μm_thick_by_direct_absorption_percent": 5.5}, "structure": {"cell": {"a": 7.749, "b": 9.475, "c": 10.587, "alpha": 65.81, "beta": 77.78, "gamma": 79.19}, "sites": [["C", "2i", 0.0408, 0.2261, 0.4607], ["C", "2i", 0.047, 0.8138, 0.6197], ["C", "2i", 0.0274, 0.3024, 0.9925], ["C", "2i", 0.0535, 0.6782, 0.4709], ["C", "2i", 0.0937, 0.1437, 0.0504], ["C", "2i", 0.1048, 0.3752, 0.8567], ["C", "2i", 0.2238, 0.7574, 0.6339], ["C", "2i", 0.2212, 0.0965, 0.9587], ["C", "2i", 0.231, 0.623, 0.4835], ["C", "2i", 0.2325, 0.1688, 0.4786], ["C", "2i", 0.2863, 0.8257, 0.1341], ["C", "2i", 0.3116, 0.9412, 0.9863], ["C", "2i", 0.3168, 0.6618, 0.5656], ["C", "2i", 0.4073, 0.2604, 0.2068], ["H", "2i", 0.0127, 0.3546, 0.5919], ["H", "2i", 0.0259, 0.1119, 0.3273], ["H", "2i", 0.0742, 0.6387, 0.9529], ["H", "2i", 0.0471, 0.0639, 0.1545], ["H", "2i", 0.0782, 0.4949, 0.787], ["H", "2i", 0.1611, 0.7758, 0.1586], ["H", "2i", 0.2435, 0.0713, 0.5794], ["H", "2i", 0.2826, 0.8822, 0.2061], ["H", "2i", 0.2888, 0.7875, 0.6992], ["H", "2i", 0.2992, 0.2609, 0.4778], ["H", "2i", 0.3007, 0.5493, 0.4284], ["H", "2i", 0.3937, 0.7308, 0.1544], ["H", "2i", 0.4538, 0.6164, 0.5789], ["H", "2i", 0.4514, 0.6723, 0.9891], ["N", "2i", 0.4063, 0.9145, 0.88], ["N", "2i", 0.4849, 0.7677, 0.9004], ["S", "2i", 0.2579, 0.2506, 0.7991], ["S", "2i", 0.3276, 0.4411, 0.1931], ["S", "2i", 0.3663, 0.09, 0.3555]], "relaxed_in": "r²SCAN+rVV10", "starting_structure": "a measured one from the Crystallography Open Database"}, "ground_state": {"method": "r²SCAN+rVV10", "program": "dft", "energy_above_hull_meV_per_atom": 211, "magnetic_order": "none"}, "notes_on_the_results": {"notes": ["Every transition is moved up by 0.65 eV, which makes the least direct gap 2.92 eV, as in HSE06. The band gap in HSE06 is 2.86 eV, and without phonons nothing is absorbed between the two.", "The transition across r²SCAN+rVV10's least direct gap, at the zone-boundary point k = (0, 0, 0.5), is forbidden or nearly so: its Kane energy 2|p|²/m is under 0.01 eV. The first transition at that point whose mean Kane energy is 1 eV or more lies 0.21 eV higher. But absorption is strong just above that gap, so the transition across the least direct gap doesn't describe the edge.", "Some polarisation reaches 1 per μm at 2.92 eV, and at 3.41 eV all of them do, a spread of 0.49 eV. The first polarisation lies at 36° from b and the last at 61° from c, 90° apart.", "Up to 10 eV, the mean ε₂, smoothed by 0.1 eV, has 5 peaks, of which the lowest in energy and the most prominent are 4.9 at 3.3 eV, 1.6 at 4.6 eV, 4.1 at 6.0 eV and 2.3 at 7.9 eV.", "The mean indices, the absorption, its onsets and the efficiency are from n and k averaged over the three principal polarisations, whose permittivities are the eigenvalues of the complex tensor. The electronic permittivity is the mean of those eigenvalues in the static limit, and so needn't be the mean index squared.", "Sunlight (AM1.5G) offers 2.7 mA/cm² above the band gap of 2.86 eV, of which a film 500 nm thick on a mirror, with no reflection at its front, absorbs 2.3 by direct transitions. With only the radiative loss of a perfect absorber with that gap, a film's efficiency would be 5.5%.", "The remaining notes are on the crystal's structure and ground state.", "Its volume ends 7% smaller than in the measured structure from which it began. The calculation leaves out thermal and zero-point expansion."]}, "run_times": {"this_property": ["HSE06 single point with band energies (66 atoms, 18 k-points, bands at 7 k-points): 32 s on 32 vCPUs (AMD EPYC).", "r²SCAN+rVV10 single point with independent-particle optics (66 atoms, 36 k-points, 262 bands, k·p interpolation between the k-points): 2.1 min on 16 vCPUs (Intel Xeon).", "r²SCAN+rVV10 single point with independent-particle optics (66 atoms, 36 k-points, 1 k-point for the optics, 86 empty bands): 57 s on 16 vCPUs (Intel Xeon).", "Together these used 66 vCPU-minutes."]}}